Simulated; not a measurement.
{"series": "The ions of MCp(NMe2), in the gas", "what_changes": "the central atom, M", "about": "These values are gathered from the members' own records, and the series may have further members that aren't given here. A pair of members is compared in the methods that have both. The methods disagree on it if two put it in opposite orders, each by more than any stated margin, and it's otherwise too close to tell if one is within that margin. Signs are counted likewise. A percentage is null where the mean size is within the margin. Agreement between methods doesn't show that they're right.", "quantities": [{"quantity": "the vertical ionisation energy, in eV", "methods_and_checks": ["Single points in PySCF, in a triple-zeta basis with diffuse functions (quadruple zeta for CCSD(T)), on ωB97X-D3(BJ) structures, with a shared spin–orbit shift and, unless the value is vertical, zero-point energy. A member may never have been made. The check that follows covers only the members that are marked as within it. On 24 measured vertical ionisation energies of transition metals' compounds (d⁰ and d¹⁰ halides and oxides, metallocenes and two carbonyls), ωB97M-V is off by a mean of 0.22 eV (2.3%), which passes the limit of 5% that was set beforehand, as do its trends."], "members": [{"member": "TiCp(NMe2)", "ωB97M-V": 5.86, "PBE0-D3(BJ)": 5.83, "r²SCAN-D4": 5.84, "B2GP-PLYP-D3(BJ)": 5.74, "CCSD(T)": 5.84}, {"member": "ZrCp(NMe2)", "ωB97M-V": 5.41, "PBE0-D3(BJ)": 5.53, "r²SCAN-D4": 5.63, "B2GP-PLYP-D3(BJ)": 5.49, "CCSD(T)": 5.58}, {"member": "HfCp(NMe2)", "note": "In ωB97M-V, HfCp(NMe2) is a mixture of spins (⟨S²⟩ is 0.33, against 0.00 for a pure singlet), and no energy is corrected for that.", "ωB97M-V": 6.13, "PBE0-D3(BJ)": 6.03, "r²SCAN-D4": 6.13, "B2GP-PLYP-D3(BJ)": 5.96, "CCSD(T)": 6.08}], "agreement": {"margin": 0.05, "all methods": {"on_each_member's_sign": {"agree": 3, "disagree": 0}, "on_each_pair's_order": {"agree": 3, "disagree": 0}}, "PBE0-D3(BJ) against ωB97M-V": {"on_each_member's_sign": {"agree": 3, "disagree": 0}, "on_each_pair's_order": {"agree": 3, "disagree": 0}, "mean_difference": -0.00333, "mean_absolute_difference_as_percent_of_the_mean_size": 1.4, "mean_absolute_difference_in_changes_between_members_as_percent_of_their_mean_size": 30.6}, "r²SCAN-D4 against ωB97M-V": {"on_each_member's_sign": {"agree": 3, "disagree": 0}, "on_each_pair's_order": {"agree": 3, "disagree": 0}, "mean_difference": 0.0667, "mean_absolute_difference_as_percent_of_the_mean_size": 1.4, "mean_absolute_difference_in_changes_between_members_as_percent_of_their_mean_size": 33.3}, "B2GP-PLYP-D3(BJ) against ωB97M-V": {"on_each_member's_sign": {"agree": 3, "disagree": 0}, "on_each_pair's_order": {"agree": 3, "disagree": 0}, "mean_difference": -0.07, "mean_absolute_difference_as_percent_of_the_mean_size": 2.1, "mean_absolute_difference_in_changes_between_members_as_percent_of_their_mean_size": 34.7}, "CCSD(T) against ωB97M-V": {"on_each_member's_sign": {"agree": 3, "disagree": 0}, "on_each_pair's_order": {"agree": 3, "disagree": 0}, "mean_difference": 0.0333, "mean_absolute_difference_as_percent_of_the_mean_size": 1.4, "mean_absolute_difference_in_changes_between_members_as_percent_of_their_mean_size": 30.6}}}, {"quantity": "the adiabatic ionisation energy, in eV", "methods_and_checks": ["Single points in PySCF, in a triple-zeta basis with diffuse functions (quadruple zeta for CCSD(T)), on ωB97X-D3(BJ) structures, with a shared spin–orbit shift and, unless the value is vertical, zero-point energy. A member may never have been made. Each ion has the lowest form that any start reached. Other isomers weren't searched for, and may lie lower. The check that follows covers only the members that are marked as within it. On 23 measured adiabatic ionisation energies of transition metals' compounds (small oxides, carbonyls, Cp compounds and three monofluorides), ωB97M-V is off by a mean of 0.22 eV (2.9%), which passes the limit of 5% that was set beforehand, as do its trends."], "members": [{"member": "TiCp(NMe2)", "ωB97M-V": 5.62, "PBE0-D3(BJ)": 5.57, "r²SCAN-D4": 5.57, "B2GP-PLYP-D3(BJ)": 5.5, "CCSD(T)": 5.56}, {"member": "ZrCp(NMe2)", "ωB97M-V": 5.17, "PBE0-D3(BJ)": 5.19, "r²SCAN-D4": 5.22, "B2GP-PLYP-D3(BJ)": 5.16, "CCSD(T)": 5.21}, {"member": "HfCp(NMe2)", "note": "HfCp(NMe2)⁺ has 1 new Hf–C contact at a bonding distance (2.59 Å) and 1 new Hf–H contact at a bonding distance (2.31 Å). So this value isn't comparable with an intact ion's. In ωB97M-V, HfCp(NMe2) is a mixture of spins (⟨S²⟩ is 0.33, against 0.00 for a pure singlet), and no energy is corrected for that.", "ωB97M-V": 5.54, "PBE0-D3(BJ)": 5.34, "r²SCAN-D4": 5.33, "B2GP-PLYP-D3(BJ)": 5.36, "CCSD(T)": 5.51}], "agreement": {"margin": 0.05, "all methods": {"on_each_member's_sign": {"agree": 3, "disagree": 0}, "on_each_pair's_order": {"agree": 2, "disagree": 0, "too_close_to_tell": 1}}, "PBE0-D3(BJ) against ωB97M-V": {"on_each_member's_sign": {"agree": 3, "disagree": 0}, "on_each_pair's_order": {"agree": 3, "disagree": 0}, "mean_difference": -0.0767, "mean_absolute_difference_as_percent_of_the_mean_size": 1.7, "mean_absolute_difference_in_changes_between_members_as_percent_of_their_mean_size": 48.9}, "r²SCAN-D4 against ωB97M-V": {"on_each_member's_sign": {"agree": 3, "disagree": 0}, "on_each_pair's_order": {"agree": 3, "disagree": 0}, "mean_difference": -0.07, "mean_absolute_difference_as_percent_of_the_mean_size": 1.9, "mean_absolute_difference_in_changes_between_members_as_percent_of_their_mean_size": 57.8}, "B2GP-PLYP-D3(BJ) against ωB97M-V": {"on_each_member's_sign": {"agree": 3, "disagree": 0}, "on_each_pair's_order": {"agree": 3, "disagree": 0}, "mean_difference": -0.103, "mean_absolute_difference_as_percent_of_the_mean_size": 1.9, "mean_absolute_difference_in_changes_between_members_as_percent_of_their_mean_size": 37.8}, "CCSD(T) against ωB97M-V": {"on_each_member's_sign": {"agree": 3, "disagree": 0}, "on_each_pair's_order": {"agree": 2, "disagree": 0, "too_close_to_tell": 1}, "mean_difference": -0.0167, "mean_absolute_difference_as_percent_of_the_mean_size": 0.8, "mean_absolute_difference_in_changes_between_members_as_percent_of_their_mean_size": 22.2}}}, {"quantity": "the adiabatic electron affinity, in eV", "methods_and_checks": ["Single points in PySCF, in a triple-zeta basis with diffuse functions (quadruple zeta for CCSD(T)), on ωB97X-D3(BJ) structures, with a shared spin–orbit shift and, unless the value is vertical, zero-point energy. A member may never have been made. Each ion has the lowest form that any start reached. Other isomers weren't searched for, and may lie lower. The check that follows covers only the members that are marked as within it. On 36 measured adiabatic electron affinities of transition metals' compounds (mostly oxides and carbonyls, with only two halides), ωB97M-V is off by a mean of 0.20 eV (9.8%), which passes the limit of 12% that was set beforehand, as do its trends."], "members": [{"member": "TiCp(NMe2)", "note": "The methods disagree on the spin of TiCp(NMe2)⁻: the doublet is lower in ωB97M-V, by up to 0.03 eV. The relaxed TiCp(NMe2)⁻ is taken as the quartet in every method. TiCp(NMe2)⁻ holds its electron so weakly that more diffuse functions might bind it markedly more.", "ωB97M-V": 0.02, "PBE0-D3(BJ)": 0.22, "r²SCAN-D4": 0.28, "B2GP-PLYP-D3(BJ)": 0.09}, {"member": "ZrCp(NMe2)", "note": "The methods disagree on the spin of ZrCp(NMe2)⁻: the doublet is lower in ωB97M-V, by up to 0.14 eV. The relaxed ZrCp(NMe2)⁻ is taken as the quartet in every method.", "ωB97M-V": 0.22, "PBE0-D3(BJ)": 0.36, "r²SCAN-D4": 0.42, "B2GP-PLYP-D3(BJ)": 0.21, "CCSD(T)": 0.33}, {"member": "HfCp(NMe2)", "note": "In ωB97M-V, HfCp(NMe2) is a mixture of spins (⟨S²⟩ is 0.33, against 0.00 for a pure singlet), and no energy is corrected for that. In the reference determinant of B2GP-PLYP-D3(BJ), HfCp(NMe2)⁻ is a mixture of spins (⟨S²⟩ is 0.97, against 0.75 for a pure doublet), which makes B2GP-PLYP-D3(BJ) less sure.", "ωB97M-V": 0.27, "PBE0-D3(BJ)": 0.33, "r²SCAN-D4": 0.39, "B2GP-PLYP-D3(BJ)": 0.33}], "agreement": {"margin": 0.05, "all methods": {"on_each_member's_sign": {"agree": 2, "disagree": 0, "too_close_to_tell": 1}, "on_each_pair's_order": {"agree": 2, "disagree": 0, "too_close_to_tell": 1}}, "PBE0-D3(BJ) against ωB97M-V": {"on_each_member's_sign": {"agree": 2, "disagree": 0, "too_close_to_tell": 1}, "on_each_pair's_order": {"agree": 2, "disagree": 0, "too_close_to_tell": 1}, "mean_difference": 0.133, "mean_absolute_difference_as_percent_of_the_mean_size": 78.4, "mean_absolute_difference_in_changes_between_members_as_percent_of_their_mean_size": 56.0}, "r²SCAN-D4 against ωB97M-V": {"on_each_member's_sign": {"agree": 2, "disagree": 0, "too_close_to_tell": 1}, "on_each_pair's_order": {"agree": 2, "disagree": 0, "too_close_to_tell": 1}, "mean_difference": 0.193, "mean_absolute_difference_as_percent_of_the_mean_size": 113.7, "mean_absolute_difference_in_changes_between_members_as_percent_of_their_mean_size": 56.0}, "B2GP-PLYP-D3(BJ) against ωB97M-V": {"on_each_member's_sign": {"agree": 2, "disagree": 0, "too_close_to_tell": 1}, "on_each_pair's_order": {"agree": 2, "disagree": 0, "too_close_to_tell": 1}, "mean_difference": 0.04, "mean_absolute_difference_as_percent_of_the_mean_size": 27.5, "mean_absolute_difference_in_changes_between_members_as_percent_of_their_mean_size": 32.0}}}, {"quantity": "the peak of the total cross section for ionisation by electrons, in Å²", "methods_and_checks": ["The binary-encounter-Bethe (BEB) model, on PySCF's Hartree–Fock orbitals with its threshold moved to DFT's ionisation energy, or on G₀W₀'s levels from ωB97X-D3(BJ). Both have core potentials beyond Ne. On 1 measured peak cross section of a transition metal's compound, BEB on Hartree–Fock's levels is off by 0.30 Å² (2.0%), but that is too few to judge."], "members": [{"member": "TiCp(NMe2)", "BEB on Hartree–Fock's levels": 22.8, "BEB on G₀W₀'s levels": 26.1}, {"member": "ZrCp(NMe2)", "BEB on Hartree–Fock's levels": 24.4, "BEB on G₀W₀'s levels": 28.1}, {"member": "HfCp(NMe2)", "note": "In ωB97M-V, HfCp(NMe2) is a mixture of spins (⟨S²⟩ is 0.33, against 0.00 for a pure singlet), and no energy is corrected for that.", "BEB on Hartree–Fock's levels": 24.5, "BEB on G₀W₀'s levels": 27.6}], "agreement": {"BEB on G₀W₀'s levels against BEB on Hartree–Fock's levels": {"on_each_member's_sign": {"agree": 3, "disagree": 0}, "on_each_pair's_order": {"agree": 2, "disagree": 1}, "mean_difference": 3.37, "mean_absolute_difference_as_percent_of_the_mean_size": 14.1, "mean_absolute_difference_in_changes_between_members_as_percent_of_their_mean_size": 35.3}}}, {"quantity": "the mean static electronic polarisability, in Å³", "methods_and_checks": ["ωB97M-V without its VV10 term, in PySCF, with all electrons in x2c-TZVPPall and diffuse functions. The polarisability is the electronic part alone, from the dipole in small static fields. The check that follows covers only the members that are marked as within it. On 16 measured polarisabilities (of hydrides, halides, three metallocenes and OsO4), ωB97M-V is off by a mean of 0.31 Å³ (3.6%), which passes the limit of 6% that was set beforehand, as do its trends."], "members": [{"member": "TiCp(NMe2)", "ωB97M-V": 18.8}, {"member": "ZrCp(NMe2)", "ωB97M-V": 23.3}, {"member": "HfCp(NMe2)", "note": "In ωB97M-V, HfCp(NMe2) is a mixture of spins (⟨S²⟩ is 0.33, against 0.00 for a pure singlet), and no energy is corrected for that.", "ωB97M-V": 22.1}]}]}